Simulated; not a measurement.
{"formula": "Sr2Ni5Ge4", "space_group": "Fmmm", "property": "orbital make-up of the electronic states", "method": {"name": "r²SCAN, with Löwdin's projections of the states", "program": "our DFT code", "known_error": "In our tests on 61 crystals, our DFT code and VASP agreed within 0.05 eV on a centre and 1 point on a share nine times in ten, but another choice of orbitals often changes a share by 10 to 60% of itself, and typically moves a centre by 0.1 eV, or by 0.3 for an early metal's d and 0.7 for a metal's p."}, "notes": ["Our DFT code projects the states on free atoms' orbitals, made orthogonal by Löwdin's method, and our own script averages over energy, so counts and shares are approximate.", "A shell's centre is the mean energy of the middle 80% of its filled states, over all its element's atoms, and its marks are the means around their 10% and 90% points. Its count includes its share of the bonds, so a formally empty shell has one too.", "Energies are from the Fermi level, and states are counted down to −12 eV, or −17 for Ge 4s and Ge 4p. A shell may have gaps between its marks, so its centre is a mean and needn't be a level. Weight in a distant band can pull a mark far out, and the centre too.", "Densities of states are of both spins, and are converged to about 5%, except beside narrow peaks and in dips. Those at the Fermi level are averaged over about 0.1 eV, so beside a steep edge they take in its tail.", "The rest of the states lies in shells that aren't named, such as most elements' outer s, or in no orbital, as between the atoms. Most metals' empty p shells aren't projected on, so their neighbours' counts and shares take in part of that weight.", "The empty d shell of Sr is projected on for the shares, and not for the counts.", "The d shell of Sr is wide enough to take in part of the neighbours' states, so its weight at the Fermi level can be too high."], "caution": "The crystal's structure or ground state is in some doubt; see the notes after the results.", "structure": {"cell": {"a": 5.545, "b": 10.107, "c": 13.495}, "sites": [["Sr", "8i", 0, 0, 0.3614], ["Ni", "4a", 0, 0, 0], ["Ni", "8e", 0.25, 0.25, 0], ["Ni", "8f", 0.25, 0.25, 0.25], ["Ge", "16m", 0, 0.161, 0.1265]], "relaxed_in": "r²SCAN", "starting_structure": "a calculated one from the Alexandria database"}, "values": {"filled_shells": {"Ni 3d": {"electrons_per_atom": 8.9, "centre_eV": -2.05, "lower_mark_eV": -3.5, "upper_mark_eV": -1.0}, "Ge 4s": {"electrons_per_atom": 1.6, "centre_eV": -9.16, "lower_mark_eV": -10.8, "upper_mark_eV": -4.5}, "Ge 4p": {"electrons_per_atom": 3.2, "centre_eV": -3.49, "lower_mark_eV": -5.8, "upper_mark_eV": -0.9}}, "states_at_the_fermi_level_per_eV_per_atom": 0.68, "mean_states_per_eV_per_atom_in_ranges_from_the_fermi_level": {"−1.5 to 0 eV": 0.87, "−0.3 to 0 eV": 0.63, "0 to 0.3 eV": 0.61, "0 to 1.5 eV": 0.41}, "shares_at_the_fermi_level_percent": {"Ni 3d": 48, "Ge 4p": 27, "Sr 4d": 14, "Ge 4s": 2, "the rest": 9}, "states_at_the_fermi_level_per_eV_per_atom_of_its_element": {"Sr 4d": 0.51, "Ni 3d": 0.72, "Ge 4s": 0.046, "Ge 4p": 0.5}}, "ground_state": {"method": "r²SCAN", "program": "our DFT code", "energy_above_hull_meV_per_atom": 69, "magnetic_order": "none"}, "notes_on_the_results": {"notes": ["Within 1.5 eV of the Fermi level the density of states, per eV and atom and averaged over about 0.1 eV, is highest (2.67) at −1.45 eV. It stays above half of that from −2.33 to −1.27 eV, which reaches beyond those 1.5 eV. Within 1.5 eV of the Fermi level it is lowest (0.29) at +0.65 eV.", "The remaining notes are on the crystal's structure and ground state.", "Another structure of this formula, one built by analogy with a form of Ba₂Ni₅Ge₄, in space group C2/m, lies 63 meV per atom below the crystal."]}, "run_times": {"this_property": ["Our DFT code, r²SCAN single point with density of states, 2 runs (11 atoms, 8×8×8 k-mesh, 14×14×14 k-mesh for the density of states): 39 to 99 s each on 16 vCPUs.", "Of these, the runs added for the analysis of the shells (methods run: r²SCAN) used 10 vCPU-minutes.", "Of these, the runs added for the analysis of the Fermi level (methods run: r²SCAN) used 26 vCPU-minutes.", "A calculation may also rest on runs that weren't added for it."]}}